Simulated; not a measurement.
{"material": "amorphous Ba₀.₅Ge₀.₅O₁.₀₉N₀.₂₇ on GaN", "family": "amorphous insulators on GaN and silicon carbide", "design": {"channel": "GaN", "host": "Ba", "guest": "Ge", "share": 0.5, "nitrogen": 0.2}, "what": "one cell of amorphous Ba₀.₅Ge₀.₅O₁.₀₉N₀.₂₇", "formula": "Ba22Ge22N12O48", "method": "Quenched from the melt with the learned potential PET-MAD, which also gave the vibrations, and relaxed with its cell in r²SCAN (our DFT code). The gap with vibrations is from one snapshot, so its difference from the gap at rest is noisy. A gap is at Γ. It passes over one filled level for every 20 anions, and up to as many empty ones that are spread over fewer than ten atoms. The optical permittivity is from r²SCAN in VASP.", "check_against_measurements": {"summary": "Barriers for holes were compared with 18 photoemission values from three groups, mostly of simple oxides on GaN. A change of insulator within one group's values was 0.63 eV off, against 1.03 eV for predicting no change, but among the metal oxides alone it was hardly better than predicting no change. Barriers for electrons failed the same check (1.6 eV off, no better than no change), and oxynitrides, the interface's own dipole and the other properties are unchecked.", "properties": {"barrier for holes": {"bar": "missed, with an error in a change of 0.63 eV, where 0.5 was allowed and predicting no change gives 1.03", "least_change_taken_as_resolved": "0.65 eV"}}, "failed": {"barrier for electrons": "an error in a change of 1.63 eV, against a bar of 0.50 and 1.60 for predicting no change"}}, "known_limit": "Against 12 measured cases on GaN and SiC, ten of this method's conduction edges were within about 0.8 eV, as often high as low. MgO's was about 3 eV too low, and that of an oxide of Al and Ti 1.5 eV too high. So a change in the barrier for electrons between insulators was no better than predicting none.", "caveats": ["By our own rule, a cell is partly crystallised if its cations' strongest Bragg peak is over half a perfect crystal's. Glassy ones have 0.15 to 0.4 of it, and some lie between.", "The hybrid's gaps of these glasses can miss those of real films by about 2 eV either way. Silica's is 9.9 eV against a measured 8.9 (Afanas'ev and Stesmans, 2000), and MgO's barriers on GaN are 2.3 eV for holes and 0.1 for electrons, against a measured 1.2 and 2.8 (Supardan and colleagues, 2019)."], "quench_ps": 14.4, "partly_crystallised": false, "density_g_cm3": 4.707, "optical_permittivity_zz": 3.155, "gap_ev": {"r2scan": 3.032, "hse06": 3.869, "dielectric_dependent_pbe0": 5.138, "dielectric_dependent_pbe0_with_vibrations": 4.875}, "cations": {"Ba": {"anions_around": 5.864, "median_bond_angstrom": 2.744}, "Ge": {"anions_around": 3.955, "median_bond_angstrom": 1.793}}, "largest_force_left_ev_angstrom": 0.035, "structure_from_learned_potential": {"lattice_angstrom": [[12.551, 0.0, 0.0], [0.0, 12.551, 0.0], [0.0, 0.0, 12.551]], "sites_fractional": [["O", 0.1604, 0.889, 0.0634], ["Ba", 0.0832, 0.9723, 0.7053], ["Ba", 0.2796, 0.2197, 0.8816], ["O", 0.4031, 0.1513, 0.7227], ["Ba", 0.0086, 0.9559, 0.4176], ["Ge", 0.4738, 0.0576, 0.6418], ["O", 0.9769, 0.1708, 0.4241], ["Ba", 0.3188, 0.7962, 0.7991], ["O", 0.0144, 0.5193, 0.9539], ["O", 0.4219, 0.353, 0.4866], ["Ba", 0.5772, 0.0356, 0.3401], ["O", 0.5892, 0.6376, 0.6629], ["N", 0.2652, 0.9782, 0.2579], ["O", 0.4142, 0.9315, 0.6385], ["Ge", 0.6212, 0.7466, 0.7466], ["Ba", 0.3625, 0.5336, 0.2336], ["O", 0.1531, 0.6045, 0.6716], ["O", 0.4848, 0.1265, 0.9383], ["Ba", 0.7959, 0.681, 0.5467], ["O", 0.5569, 0.4226, 0.2442], ["O", 0.3035, 0.6003, 0.8543], ["Ba", 0.8327, 0.6195, 0.856], ["O", 0.33, 0.3463, 0.0567], ["Ge", 0.9141, 0.2327, 0.7747], ["N", 0.7734, 0.2354, 0.7674], ["O", 0.7144, 0.455, 0.8751], ["O", 0.7428, 0.0367, 0.9604], ["O", 0.7999, 0.993, 0.3251], ["O", 0.5234, 0.753, 0.8435], ["O", 0.1749, 0.4421, 0.1933], ["Ge", 0.3161, 0.4348, 0.5295], ["Ge", 0.5907, 0.7694, 0.2765], ["Ge", 0.2624, 0.9673, 0.9901], ["O", 0.4062, 0.8924, 0.4212], ["O", 0.7097, 0.5591, 0.155], ["N", 0.5387, 0.6401, 0.3045], ["O", 0.8914, 0.3885, 0.2672], ["Ge", 0.3174, 0.9021, 0.5321], ["O", 0.9093, 0.0331, 0.5935], ["Ba", 0.6075, 0.3112, 0.5681], ["Ge", 0.0737, 0.4031, 0.9088], ["O", 0.0686, 0.7671, 0.8171], ["O", 0.2831, 0.7742, 0.5662], ["O", 0.8611, 0.69, 0.0419], ["O", 0.2036, 0.9942, 0.8656], ["Ge", 0.3712, 0.8675, 0.2806], ["Ba", 0.4518, 0.6632, 0.5095], ["O", 0.4996, 0.114, 0.5199], ["Ge", 0.8669, 0.5086, 0.3383], ["Ba", 0.3115, 0.1839, 0.4464], ["Ba", 0.0789, 0.3459, 0.3471], ["O", 0.0552, 0.8399, 0.2521], ["Ge", 0.8959, 0.1608, 0.5393], ["Ge", 0.1814, 0.8656, 0.2062], ["N", 0.1059, 0.3019, 0.0051], ["Ba", 0.8072, 0.2001, 0.2975], ["O", 0.905, 0.61, 0.2403], ["O", 0.8669, 0.1886, 0.0943], ["Ge", 0.6351, 0.5309, 0.282], ["Ge", 0.291, 0.1068, 0.1886], ["N", 0.2739, 0.7613, 0.2547], ["N", 0.7495, 0.7933, 0.7423], ["O", 0.9388, 0.6143, 0.6862], ["N", 0.7332, 0.5222, 0.3903], ["Ge", 0.048, 0.7022, 0.6963], ["Ba", 0.0643, 0.6966, 0.0347], ["O", 0.7685, 0.2037, 0.504], ["O", 0.2219, 0.0015, 0.5331], ["Ba", 0.0323, 0.0953, 0.021], ["O", 0.9755, 0.1184, 0.8257], ["O", 0.3696, 0.8836, 0.9754], ["Ba", 0.7806, 0.0026, 0.7616], ["Ba", 0.1277, 0.6804, 0.4227], ["Ge", 0.7797, 0.8567, 0.3334], ["Ba", 0.5109, 0.272, 0.1124], ["Ba", 0.0266, 0.4352, 0.622], ["Ba", 0.8552, 0.4092, 0.0655], ["O", 0.9602, 0.2433, 0.6379], ["O", 0.9655, 0.3547, 0.8273], ["N", 0.5025, 0.8711, 0.2209], ["Ge", 0.2495, 0.5304, 0.7487], ["Ba", 0.5616, 0.9281, 0.0147], ["O", 0.5826, 0.0618, 0.7337], ["N", 0.2648, 0.0969, 0.0497], ["Ge", 0.7427, 0.1438, 0.0459], ["N", 0.3532, 0.4882, 0.6604], ["N", 0.559, 0.3058, 0.7967], ["O", 0.1997, 0.2217, 0.2142], ["O", 0.6964, 0.271, 0.9913], ["Ba", 0.501, 0.52, 0.8233], ["Ge", 0.2024, 0.3338, 0.111], ["O", 0.9696, 0.519, 0.4352], ["O", 0.656, 0.1235, 0.155], ["O", 0.1985, 0.3561, 0.5191], ["Ge", 0.6944, 0.3183, 0.8519], ["O", 0.0434, 0.7907, 0.5889], ["O", 0.6494, 0.8347, 0.3981], ["Ge", 0.8004, 0.6692, 0.1635], ["Ge", 0.5204, 0.17, 0.8143], ["O", 0.8778, 0.7978, 0.4084], ["O", 0.2976, 0.5404, 0.4339], ["O", 0.1723, 0.4183, 0.8039], ["O", 0.4084, 0.1489, 0.2527], ["N", 0.7276, 0.7847, 0.2132]]}, "structure_after_r2scan": {"lattice_angstrom": [[12.912, 0.203, -0.217], [0.203, 12.178, 0.264], [-0.217, 0.264, 12.476]], "sites_fractional": [["O", 0.1638, 0.8868, 0.0679], ["Ba", 0.0875, 0.9914, 0.7011], ["Ba", 0.2811, 0.2257, 0.8775], ["O", 0.4081, 0.1478, 0.7266], ["Ba", 0.9842, 0.9552, 0.418], ["Ge", 0.4806, 0.0523, 0.6505], ["O", 0.9607, 0.1786, 0.426], ["Ba", 0.325, 0.8, 0.8034], ["O", 0.0098, 0.5288, 0.9504], ["O", 0.421, 0.3602, 0.4915], ["Ba", 0.5831, 0.0302, 0.3461], ["O", 0.5731, 0.6363, 0.6647], ["N", 0.2717, 0.9786, 0.2599], ["O", 0.428, 0.922, 0.6452], ["Ge", 0.6106, 0.7477, 0.743], ["Ba", 0.3466, 0.5479, 0.2351], ["O", 0.1464, 0.617, 0.6748], ["O", 0.4847, 0.122, 0.9467], ["Ba", 0.7769, 0.6774, 0.5392], ["O", 0.6151, 0.3821, 0.2571], ["O", 0.3009, 0.5985, 0.8571], ["Ba", 0.8338, 0.6175, 0.8396], ["O", 0.329, 0.3484, 0.0553], ["Ge", 0.9081, 0.2401, 0.7757], ["N", 0.771, 0.2403, 0.7675], ["O", 0.7094, 0.4587, 0.8716], ["O", 0.7437, 0.0279, 0.97], ["O", 0.7903, 0.9869, 0.3272], ["O", 0.5252, 0.7525, 0.8469], ["O", 0.1774, 0.4495, 0.188], ["Ge", 0.3099, 0.4318, 0.5344], ["Ge", 0.59, 0.7547, 0.274], ["Ge", 0.2644, 0.9628, 0.9932], ["O", 0.4132, 0.8892, 0.4277], ["O", 0.7119, 0.5534, 0.1453], ["N", 0.5466, 0.6168, 0.2965], ["O", 0.9036, 0.3939, 0.2564], ["Ge", 0.3284, 0.9027, 0.5376], ["O", 0.904, 0.0346, 0.6008], ["Ba", 0.6035, 0.3029, 0.5776], ["Ge", 0.0681, 0.4096, 0.9069], ["O", 0.0393, 0.7761, 0.8162], ["O", 0.2906, 0.7728, 0.5726], ["O", 0.8402, 0.7027, 0.0214], ["O", 0.2085, 0.9894, 0.8636], ["Ge", 0.3757, 0.8659, 0.2863], ["Ba", 0.4454, 0.6542, 0.5038], ["O", 0.5068, 0.111, 0.5271], ["Ge", 0.8842, 0.518, 0.3256], ["Ba", 0.3244, 0.185, 0.4385], ["Ba", 0.0809, 0.3361, 0.3418], ["O", 0.0651, 0.8477, 0.2598], ["Ge", 0.886, 0.1661, 0.5412], ["Ge", 0.1874, 0.8662, 0.213], ["N", 0.107, 0.3046, 0.0062], ["Ba", 0.7844, 0.231, 0.2996], ["O", 0.9063, 0.6196, 0.217], ["O", 0.8667, 0.1788, 0.1053], ["Ge", 0.6545, 0.5157, 0.2791], ["Ge", 0.2987, 0.1073, 0.1844], ["N", 0.2808, 0.7574, 0.2668], ["N", 0.7336, 0.793, 0.7289], ["O", 0.9377, 0.6254, 0.6672], ["N", 0.7578, 0.5277, 0.3814], ["Ge", 0.039, 0.7156, 0.6926], ["Ba", 0.0416, 0.7067, 0.0397], ["O", 0.7585, 0.2053, 0.5046], ["O", 0.242, 0.0129, 0.5402], ["Ba", 0.0352, 0.0976, 0.0292], ["O", 0.9746, 0.1232, 0.8322], ["O", 0.3706, 0.8746, 0.9868], ["Ba", 0.7872, 0.9957, 0.7733], ["Ba", 0.129, 0.6877, 0.4313], ["Ge", 0.7754, 0.8463, 0.3245], ["Ba", 0.5156, 0.2721, 0.1077], ["Ba", 0.0323, 0.4393, 0.6141], ["Ba", 0.8548, 0.4061, 0.0573], ["O", 0.9484, 0.2519, 0.6377], ["O", 0.9597, 0.3646, 0.8252], ["N", 0.5006, 0.8656, 0.2265], ["Ge", 0.2432, 0.5342, 0.751], ["Ba", 0.5631, 0.9195, 0.0183], ["O", 0.5861, 0.0563, 0.7475], ["N", 0.2659, 0.097, 0.0461], ["Ge", 0.7458, 0.1343, 0.0561], ["N", 0.3414, 0.4837, 0.6664], ["N", 0.5578, 0.305, 0.8024], ["O", 0.2092, 0.2232, 0.2139], ["O", 0.6991, 0.2673, 0.9941], ["Ba", 0.4949, 0.5194, 0.8266], ["Ge", 0.2054, 0.339, 0.108], ["O", 0.9904, 0.5209, 0.4182], ["O", 0.6572, 0.1193, 0.1595], ["O", 0.2012, 0.3469, 0.5203], ["Ge", 0.6917, 0.3181, 0.8538], ["O", 0.0497, 0.8132, 0.5871], ["O", 0.6548, 0.814, 0.3956], ["Ge", 0.7907, 0.6717, 0.1454], ["Ge", 0.5209, 0.1666, 0.8223], ["O", 0.8765, 0.7807, 0.398], ["O", 0.2877, 0.5423, 0.4352], ["O", 0.1634, 0.4225, 0.804], ["O", 0.4161, 0.1458, 0.246], ["N", 0.7165, 0.7829, 0.2033]]}, "run_times": ["r²SCAN and HSE06 on the channel's crystal in our DFT code (4 atoms): 11 s on 16 vCPUs (Intel Xeon).", "melt, quench and vibrations of the glass with PET-MAD, 6 runs (104 atoms): 1,590 to 1,900 s each on 4 vCPUs (AMD EPYC).", "r²SCAN relaxation of the glass in our DFT code, 5 runs (104 atoms): 403 to 1,474 s each on 16 vCPUs (AMD EPYC, Intel Xeon).", "levels of the glass in our DFT code, once with HSE06 and twice with dielectric-dependent PBE0, 5 runs (104 atoms): 392 to 840 s each on 16 vCPUs (AMD EPYC, Intel Xeon).", "r²SCAN relaxation of the glass in our DFT code, with no result: 1,217 s on 16 vCPUs (Intel Xeon).", "melt and quench of the insulator on the channel with PET-MAD, 10 runs (285 atoms): 791 to 2,849 s each on 16 vCPUs (AMD EPYC, Intel Xeon).", "r²SCAN relaxation of the stack in our DFT code, 10 runs (375 atoms): 544 to 3,599 s each on 16 vCPUs (AMD EPYC, Intel Xeon)."]}